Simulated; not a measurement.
{"formula": "Ce3CI5", "space_group": "P-1", "property": "electric field gradients and quadrupole couplings", "method": {"name": "r²SCAN+U (U = 1 eV on Ce)", "program": "dft", "known_error": "In our tests on 74 crystals, none a known magnet or with a U, 83 quadrupole couplings lay typically 10% from the measured ones, but small ones can be far off, and in four salts with nearly degenerate d orbitals Fe's Mössbauer splittings were mostly 1.6 to 3 times too large."}, "notes": ["The gradients are for atoms at rest. Vzz is the tensor's principal value of largest size. A coupling is the size of eQVzz/h, for the isotope's tabulated quadrupole moment Q (Stone, IAEA, INDC(NDS)-0833, 2021). A site's number counts its element's sites in the structure's order.", "Spin–orbit coupling is left out, which can move the gradients at and beside Ce and I. In our tests it moved some heavy elements' by next to nothing, and Bi's in Bi₂Se₃ by over half.", "The gradients are those of the magnetic state, whose order, uneven filling of the orbitals or slight distortion can give a site a gradient or an asymmetry that the structure's symmetry forbids. Where it makes a site's atoms differ, the largest is given. An NQR line leaves out the hyperfine field of that order, which would split it.", "The remaining notes are on the crystal's structure and ground state.", "In our tests on UO₂, CeO₂ and CeF₃, the gap in r²SCAN+U was about 1 to 3 eV too narrow (against the measured gaps in Chen and Kaltsoyannis, J. Phys. Chem. C 126, 11426, 2022; Lukens et al., Chemical Science, 2023; and Itoh et al., Journal of Luminescence, 2009).", "r²SCAN+U can choose the wrong magnetic order, or give one to a crystal that really has none."], "caution": "Some of these results are doubtful; see the notes after them.", "values": {"sites": {"Ce1": {"Vzz_1e21_V_per_m2": null}, "Ce2": {"Vzz_1e21_V_per_m2": null}, "Ce3": {"Vzz_1e21_V_per_m2": null}, "C": {"Vzz_1e21_V_per_m2": -2.49, "asymmetry": 0.04}, "I1": {"Vzz_1e21_V_per_m2": 14.7, "asymmetry": 0.73, "Vzz_axis": "along b (towards a neighbouring Ce)", "isotope": "127I", "quadrupole_coupling_size_MHz": 244, "highest_NQR_line_MHz": 67.4}, "I2": {"Vzz_1e21_V_per_m2": -5.68, "asymmetry": 0.7, "Vzz_axis": "at 53° to its shortest bond (to Ce)", "isotope": "127I", "quadrupole_coupling_size_MHz": 94.4, "highest_NQR_line_MHz": 26.2}, "I3": {"Vzz_1e21_V_per_m2": -16.2, "asymmetry": 0.81, "Vzz_axis": "at 86° to its shortest bond (to Ce)", "isotope": "127I", "quadrupole_coupling_size_MHz": 270, "highest_NQR_line_MHz": 73.6}, "I4": {"Vzz_1e21_V_per_m2": -9.2, "asymmetry": 0.61, "Vzz_axis": "at 87° to its shortest bond (to Ce)", "isotope": "127I", "quadrupole_coupling_size_MHz": 153, "highest_NQR_line_MHz": 43.2}, "I5": {"Vzz_1e21_V_per_m2": 9.73, "asymmetry": 0.21, "Vzz_axis": "at 71° to its shortest bond (to Ce)", "isotope": "127I", "quadrupole_coupling_size_MHz": 162, "highest_NQR_line_MHz": 48.1}}}, "structure": {"cell": {"a": 8.004, "b": 9.737, "c": 9.811, "alpha": 107.45, "beta": 97, "gamma": 104.77}, "sites": [["Ce", "2i", 0.0301, 0.2313, 0.424], ["Ce", "2i", 0.1071, 0.5423, 0.2756], ["Ce", "2i", 0.3758, 0.6364, 0.6833], ["C", "2i", 0.0874, 0.5305, 0.5416], ["I", "2i", 0.0891, 0.8744, 0.3164], ["I", "2i", 0.19, 0.2314, 0.1414], ["I", "2i", 0.2575, 0.587, 0.9667], ["I", "2i", 0.3487, 0.9628, 0.7774], ["I", "2i", 0.4558, 0.3075, 0.5925]], "relaxed_in": "r²SCAN+U (U = 1 eV on Ce)", "starting_structure": "a calculated one from the Materials Project"}, "ground_state": {"method": "r²SCAN+U", "program": "dft", "energy_above_hull_meV_per_atom": 0, "magnetic_order": "antiferromagnetic", "kind_of_order_is_decided_in_this_method": false}, "notes_on_the_results": {"notes": ["In 10²¹ V/m², Vzz comes out as +6.63 (asymmetry 0.68) at Ce1, −6.66 (asymmetry 0.98) at Ce2 and −13.6 (asymmetry 0.36) at Ce3. That isn't given as a value, since the f shell may be partly filled, and this calculation can't be relied on for which of its orbitals are filled.", "By Löwdin's projections, I1's p orbital along the axis of Vzz holds 1.68 electrons, and the two across it 1.81 each on average; I3's p orbital along the axis of Vzz holds 1.87 electrons, and the two across it 1.73 each on average; I5's p orbital along the axis of Vzz holds 1.70 electrons, and the two across it 1.78 each on average. These counts move charge from anions to cations, so they compare only between sites with like neighbours, and to about 0.03 electron. In our tests an imbalance of under 0.2 electron followed the gradient poorly.", "Where the asymmetry is near 1, Vzz's sign and axis say little.", "The remaining notes are on the crystal's structure and ground state.", "One compound that might be among its lowest competing phases, Ce₁₀C₄I₁₅ (structure by analogy, space group P-1, with 29 atoms in its primitive cell), went uncalculated, so the energy above the hull may be too low.", "The magnetic order is undecided, since the lowest states are too close to rank with confidence.", "The gap depends on the order: in r²SCAN+U and on the same k-points, another state, with a net moment of 1.0 μB per formula unit, has a gap that is 0.08 eV narrower.", "The electrons with a U may settle in several states, and this is the lowest that a search found in this cell."]}, "run_times": {"this_property": ["r²SCAN+U single point with electric field gradients (18 atoms, 80 k-points, spin-polarised): 12 min on 16 vCPUs (AMD EPYC).", "r²SCAN+U single point (18 atoms, 80 k-points, spin-polarised): 13 min on 16 vCPUs (AMD EPYC).", "Together these used 6.7 vCPU-hours."]}}